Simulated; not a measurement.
{"formula": "BaAg2SnTe3S", "space_group": "P1", "property": "large polarons", "method": {"name": "r²SCAN+rVV10, by Fröhlich's model and Feynman's solution of it, from the band masses, the Born charges and the vibrations at Γ, with the response to a field in r²SCAN", "program": "dft", "known_error": "In our tests on six simple semiconductors and halides, the electrons' coupling lay within 20% of the value that follows from measurements in five (listed by Devreese, arXiv:cond-mat/0004497) and was half of it in CuCl (whose measured phonon we took from memory), and holes, edges of d or f bands and compounds of Pb, Bi or Po weren't tested."}, "notes": ["Spin–orbit coupling is left out. Where an edge is made of the levels of Sn or Te, other than s levels, it can change that carrier's mass severalfold, and the other values change with the mass.", "Masses are in electron masses, at the polar phonons' energy from each band edge, and α is the Fröhlich coupling. The model leaves out short-range forces, which can trap a carrier whatever its α.", "Here k is in the reciprocal vectors of the cell that is given.", "The remaining notes are on the crystal's structure and ground state.", "r²SCAN+rVV10 puts Cu's and Ag's filled d levels too high, so such a compound's gap is typically 0.6 to 1.1 eV too narrow, and can close."], "caution": "Some of these results are doubtful; see the notes after them.", "values": {"electron_frohlich_coupling": null, "electron_polaron_binding_meV": null, "electron_polaron_mass_m_e": null, "hole_frohlich_coupling": null, "hole_polaron_binding_meV": null, "hole_polaron_mass_m_e": null, "mean_longitudinal_polar_phonon_meV": null}, "structure": {"cell": {"a": 6.912, "b": 6.779, "c": 6.979, "alpha": 109.98, "beta": 116.33, "gamma": 101.41}, "sites": [["Ag", "1a", 0, 0, 0], ["Ag", "1a", 0.3973, 0.4236, 0.1757], ["Ba", "1a", 0.1576, 0.7306, 0.502], ["Sn", "1a", 0.7132, 0.1859, 0.5116], ["Te", "1a", 0.0961, 0.5794, 0.9205], ["Te", "1a", 0.3243, 0.2535, 0.4969], ["Te", "1a", 0.6582, 0.1785, 0.0923], ["S", "1a", 0.7365, 0.8468, 0.5468]], "relaxed_in": "r²SCAN+rVV10", "starting_structure": "a calculated one from the Open Quantum Materials Database"}, "ground_state": {"method": "r²SCAN+rVV10", "program": "dft", "energy_above_hull_meV_per_atom": 55, "magnetic_order": "none"}, "notes_on_the_results": {"notes": ["A polar vibration is so soft that the coupling depends on small errors in the forces. The lowest polar one lies at 31 cm⁻¹, and its kinetic energy is 65% Ag, 21% Te and 12% Ba. Adding (2.5 meV)² to the square of each vibration's energy changes the coupling by more than our limit of 8%.", "ε∞ is 8.61 and ε₀ is 14.5, and 1/ε∞ − 1/ε₀, as a mean over directions, is 0.0473. The longitudinal polar modes that screen most lie between 4 and 30 meV. One mean stands for them only roughly. Of all this, only ε∞ counts as a value.", "Electrons, at the zone-boundary point k = (0.5, 0.5, −0.5): the conductivity mass is 0.33, and α uses ⟨√m⟩² = 0.34. Summed over the polar modes, α is 0.90, and with a mean phonon of 14 meV the length √(ħ/2mω) is 28.1 Å. The polaron is bound by 12.9 meV, and its mass is 0.39. None of these numbers for the electrons counts as a value, since they rest on that soft vibration.", "Holes, at the zone-boundary point k = (0.5, 0.5, −0.5): the conductivity mass is 0.44, and α uses ⟨√m⟩² = 0.49. Summed over the polar modes, α is 1.08, and with a mean phonon of 14 meV the length √(ħ/2mω) is 23.6 Å. The polaron is bound by 15.3 meV, and its mass is 0.55. With the band's anisotropy, the coupling is taken to add to the polaron's mass as α = 1.24 would in a round band. By direction and band, the masses run from about 0.24 to 1.0 or more, so one mass stands for them only roughly. None of these numbers for the holes counts as a value, since they rest on that soft vibration.", "With so narrow a calculated gap, ε∞ and a light band's mass can be far off, and the polarons' values with them.", "The remaining notes are on the crystal's structure and ground state.", "The crystal's relaxation moved far from the starting structure."]}, "run_times": {"this_property": ["r²SCAN+rVV10 finite-difference Γ-point phonons with their ground state (8 atoms, 180 k-points): 3.5 min on 16 vCPUs (AMD EPYC).", "r²SCAN DFPT permittivity and Born charges with their ground state (8 atoms, 180 k-points, further k-points of its own for the field's response): 5.4 min on 16 vCPUs (Intel Xeon).", "r²SCAN+rVV10 single point with band energies (8 atoms, 120 k-points, bands at 189 k-points): 32 s on 16 vCPUs (Intel Xeon).", "Together these used 2.5 vCPU-hours."]}}